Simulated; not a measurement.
{"formula": "Au8SnSb2", "space_group": "P-1", "property": "orbital make-up of the electronic states", "method": {"name": "r²SCAN, with Löwdin's projections of the states", "program": "our DFT code", "known_error": "In our tests on 61 crystals, our DFT code and VASP agreed within 0.05 eV on a centre and 1 point on a share nine times in ten, but another choice of orbitals often changes a share by 10 to 60% of itself, and typically moves a centre by 0.1 eV, or by 0.3 for an early metal's d and 0.7 for a metal's p."}, "notes": ["Our DFT code projects the states on free atoms' orbitals, made orthogonal by Löwdin's method, and our own script averages over energy, so counts and shares are approximate.", "A shell's centre is the mean energy of the middle 80% of its filled states, over all its element's atoms, and its marks are the means around their 10% and 90% points. Its count includes its share of the bonds, so a formally empty shell has one too.", "Energies are from the Fermi level, and states are counted down to −12 eV, or −17 for Sn 5s, Sn 5p, Sb 5s and Sb 5p. A shell may have gaps between its marks, so its centre is a mean and needn't be a level. Weight in a distant band can pull a mark far out, and the centre too.", "Densities of states are of both spins, and are converged to about 5%, except beside narrow peaks and in dips. Those at the Fermi level are averaged over about 0.1 eV, so beside a steep edge they take in its tail.", "The rest of the states lies in shells that aren't named, such as most elements' outer s, or in no orbital, as between the atoms. Most metals' empty p shells aren't projected on, so their neighbours' counts and shares take in part of that weight.", "These states are calculated without spin–orbit coupling, which would split Au 5d, Sb 5p and Sn 5p."], "values": {"filled_shells": {"Au 5d": {"electrons_per_atom": 9.7, "centre_eV": -4.58, "lower_mark_eV": -6.2, "upper_mark_eV": -2.9}, "Sn 5s": {"electrons_per_atom": 1.7, "centre_eV": -7.28, "lower_mark_eV": -9.6, "upper_mark_eV": -1.4}, "Sn 5p": {"electrons_per_atom": 2.6, "centre_eV": -4.15, "lower_mark_eV": -7.0, "upper_mark_eV": -0.6}, "Sb 5s": {"electrons_per_atom": 1.9, "centre_eV": -9.42, "lower_mark_eV": -11.4, "upper_mark_eV": -2.5}, "Sb 5p": {"electrons_per_atom": 3.4, "centre_eV": -3.86, "lower_mark_eV": -6.9, "upper_mark_eV": -0.7}}, "states_at_the_fermi_level_per_eV_per_atom": 0.36, "mean_states_per_eV_per_atom_in_ranges_from_the_fermi_level": {"−1.5 to 0 eV": 0.34, "−0.3 to 0 eV": 0.36, "0 to 0.3 eV": 0.4, "0 to 1.5 eV": 0.39}, "shares_at_the_fermi_level_percent": {"Sb 5p": 28, "Au 5d": 21, "Sn 5p": 13, "Sb 5s": 2, "Sn 5s": 2, "the rest": 34}, "states_at_the_fermi_level_per_eV_per_atom_of_its_element": {"Au 5d": 0.1, "Sn 5s": 0.093, "Sn 5p": 0.51, "Sb 5s": 0.047, "Sb 5p": 0.56}}, "structure": {"cell": {"a": 3.985, "b": 6.684, "c": 9.178, "alpha": 108.6, "beta": 96.99, "gamma": 88.36}, "sites": [["Au", "2i", 0.1803, 0.076, 0.7336], ["Au", "2i", 0.2794, 0.6398, 0.0839], ["Au", "2i", 0.3648, 0.1792, 0.4461], ["Au", "2i", 0.4522, 0.7212, 0.8166], ["Sn", "1a", 0, 0, 0], ["Sb", "2i", 0.1121, 0.5955, 0.3567]], "relaxed_in": "r²SCAN", "starting_structure": "a calculated one from the Alexandria database"}, "ground_state": {"method": "r²SCAN", "program": "our DFT code", "energy_above_hull_meV_per_atom": 76, "magnetic_order": "none"}, "notes_on_the_results": {"notes": ["Within 1.5 eV of the Fermi level the density of states, per eV and atom and averaged over about 0.1 eV, is highest (0.41) at +0.20 eV. Within 1.5 eV of the Fermi level it is lowest (0.29) at −0.65 eV."]}, "run_times": {"this_property": ["Our DFT code, r²SCAN single point with density of states (11 atoms, 216 k-points, 1,496-point k-mesh for the density of states): 54 s on 16 vCPUs (AMD EPYC)."]}}